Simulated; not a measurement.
{"formula": "Mg3AgGa12", "space_group": "P4/mmm", "property": "orbital make-up of the electronic states", "method": {"name": "r²SCAN, with Löwdin's projections of the states", "program": "our DFT code", "known_error": "In our tests on 61 crystals, our DFT code and VASP agreed within 0.05 eV on a centre and 1 point on a share nine times in ten, but another choice of orbitals often changes a share by 10 to 60% of itself, and typically moves a centre by 0.1 eV, or by 0.3 for an early metal's d and 0.7 for a metal's p."}, "notes": ["Our DFT code projects the states on free atoms' orbitals, made orthogonal by Löwdin's method, and our own script averages over energy, so counts and shares are approximate.", "A shell's centre is the mean energy of the middle 80% of its filled states, over all its element's atoms, and its marks are the means around their 10% and 90% points. Its count includes its share of the bonds, so a formally empty shell has one too.", "Energies are from the Fermi level, and states are counted down to −12 eV, or −17 for Ga 4s and Ga 4p. A shell may have gaps between its marks, so its centre is a mean and needn't be a level. Weight in a distant band can pull a mark far out, and the centre too.", "Densities of states are of both spins, and are converged to about 5%, except beside narrow peaks and in dips. Those at the Fermi level are averaged over about 0.1 eV, so beside a steep edge they take in its tail.", "The rest of the states lies in shells that aren't named, such as most elements' outer s, or in no orbital, as between the atoms. Most metals' empty p shells aren't projected on, so their neighbours' counts and shares take in part of that weight."], "structure": {"cell": {"a": 4.138, "c": 16.617}, "sites": [["Mg", "1a", 0, 0, 0], ["Mg", "2g", 0, 0, 0.2512], ["Ag", "1b", 0, 0, 0.5], ["Ga", "1c", 0.5, 0.5, 0], ["Ga", "1d", 0.5, 0.5, 0.5], ["Ga", "2h", 0.5, 0.5, 0.2506], ["Ga", "4i", 0, 0.5, 0.1256], ["Ga", "4i", 0, 0.5, 0.3778]], "relaxed_in": "r²SCAN", "starting_structure": "a calculated one from the Alexandria database"}, "values": {"filled_shells": {"Ag 4d": {"electrons_per_atom": 9.7, "centre_eV": -5.37, "lower_mark_eV": -6.4, "upper_mark_eV": -3.8}, "Ga 4s": {"electrons_per_atom": 1.3, "centre_eV": -5.6, "lower_mark_eV": -9.9, "upper_mark_eV": -1.1}, "Ga 4p": {"electrons_per_atom": 2.1, "centre_eV": -4.0, "lower_mark_eV": -8.7, "upper_mark_eV": -0.7}}, "states_at_the_fermi_level_per_eV_per_atom": 0.32, "mean_states_per_eV_per_atom_in_ranges_from_the_fermi_level": {"−1.5 to 0 eV": 0.34, "−0.3 to 0 eV": 0.35, "0 to 0.3 eV": 0.3, "0 to 1.5 eV": 0.35}, "shares_at_the_fermi_level_percent": {"Ga 4p": 62, "Ga 4s": 26, "Ag 4d": 1, "the rest": 10}, "states_at_the_fermi_level_per_eV_per_atom_of_its_element": {"Ag 4d": 0.066, "Ga 4s": 0.11, "Ga 4p": 0.26}}, "ground_state": {"method": "r²SCAN", "program": "our DFT code", "energy_above_hull_meV_per_atom": 93, "magnetic_order": "none"}, "notes_on_the_results": {"notes": ["Within 1.5 eV of the Fermi level the density of states, per eV and atom and averaged over about 0.1 eV, is highest (0.39) at +1.05 eV. Within 1.5 eV of the Fermi level it is lowest (0.28) at +0.25 eV."]}, "run_times": {"this_property": ["Our DFT code, r²SCAN single point with density of states (16 atoms, 243 k-points, 1,024-point k-mesh for the density of states): 20 s on 16 vCPUs (AMD EPYC)."]}}